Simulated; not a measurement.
{"formula": "Sr8Ga2Ge", "space_group": "C2/m", "property": "magnetic ground state among collinear orders", "method": {"name": "r²SCAN", "program": "dft", "known_error": "On metals with no moment on V to Ni or in an f shell in our tests, it told rightly whether a magnet has a net moment or is an antiferromagnet in 4 of 7, gave moments to 7 of 18 that have no magnetic order, and made weak magnets' moments several times too large. Its competing phases and elements may have used any of our builds. Put on one zero, their energies agreed within 0.13 meV per atom in nine of ten, but about one magnetic run in fifty ended in another state."}, "notes": ["The moments are spins alone, and a site's is that within a sphere whose radius is about 0.4 of its atom's shortest bond.", "A label such as Sr1 counts that element's sites, in the structure's order.", "The polarisation is averaged over about 0.1 eV."], "caution": "Some of these results are doubtful; see the notes after them.", "values": {"magnetic_order": "ferromagnetic", "kind_of_order_is_decided_in_this_method": true, "net_moment_μB_per_formula_unit": 1.97, "magnetisation_T": 0.055, "site_moments_μB": {"Sr1": 0.1, "Sr2": 0.05, "Sr3": 0.06, "Sr4": 0.06, "Ga": -0.07, "Ge": -0.11}, "spin_polarisation_at_fermi_level_percent": 92, "list_of_orders": [{"order": "parallel spins", "energy_meV_per_magnetic_atom": 0}, {"order": "spins opposed in all of the Ge–Ge pairs at 7.76 Å and all at 10.47 Å", "energy_meV_per_magnetic_atom": 6.3}, {"order": "spins opposed in all of the Ge–Ge pairs at 7.76 Å and none at 10.47 Å", "energy_meV_per_magnetic_atom": 6.3}, {"order": "no moments", "energy_meV_per_magnetic_atom": 19.6}]}, "structure": {"cell": {"a": 20.188, "b": 5.573, "c": 7.758, "beta": 107.32}, "sites": [["Sr", "4i", 0.0938, 0, 0.4339], ["Sr", "4i", 0.1656, 0, 0.9646], ["Sr", "4i", 0.2888, 0, 0.6797], ["Sr", "4i", 0.4668, 0, 0.2002], ["Ga", "4i", 0.3167, 0, 0.293], ["Ge", "2a", 0, 0, 0]], "relaxed_in": "r²SCAN", "starting_structure": "a calculated one from the Alexandria database"}, "ground_state": {"method": "r²SCAN", "program": "dft", "energy_above_hull_meV_per_atom": 50}, "notes_on_the_results": {"notes": ["By their coarse meshes of k-points, the list's energies can be several meV off.", "DFT often gives a metal weak moments that the real one lacks, so this one's may not be real.", "This is the lowest state found from eight collinear starts. The list's distances and energies, per magnetic atom, are from rougher runs with fewer k-points, on the structure relaxed from parallel spins. With the two compared states relaxed and with the full k-points, the best other state lies 5.1 meV per magnetic atom higher. The atoms that count as magnetic here are 3/4 of the Sr, all of the Ga and all of the Ge."]}}